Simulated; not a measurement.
{"formula": "Cr3SBr7", "space_group": "P3m1", "property": "magnetic ground state among collinear orders", "method": {"name": "r²SCAN+U+rVV10 (U = 1 eV on Cr)", "program": "dft", "known_error": "On oxides and halides with a U in our tests, it told rightly whether a magnet has a net moment or is an antiferromagnet in 158 of 184, missed measured ordered moments by 0.3 μB on average, and gave an order to 10 of 11 that really have none. Its competing phases and elements may have used any of our builds. Put on one zero, their energies agreed within 0.13 meV per atom in nine of ten, but about one magnetic run in fifty ended in another state."}, "notes": ["The moments are spins alone, and a site's is that within a sphere whose radius is about 0.4 of its atom's shortest bond.", "A label such as Br1 counts that element's sites, in the structure's order.", "In our tests on five chlorides and bromides, the gap in r²SCAN with a U was up to 1.5 eV too narrow."], "caution": "Some of these results are doubtful; see the notes after them.", "values": {"magnetic_order": "ferromagnetic", "kind_of_order_is_decided_in_this_method": true, "net_moment_μB_per_formula_unit": 9.0, "magnetisation_T": 0.38, "site_moments_μB": {"Cr": 2.86, "S": -0.19, "Br1": -0.03, "Br2": -0.06, "Br3": -0.06}, "list_of_orders": [{"order": "parallel spins", "energy_meV_per_magnetic_atom": 0}, {"order": "spins opposed in none of the Cr–Cr pairs at 3.49 Å, none at 3.73 Å and all at 6.04 Å", "energy_meV_per_magnetic_atom": 0.8}, {"order": "spins opposed in none of the Cr–Cr pairs at 3.49 Å, 2/3 at 3.73 Å and none at 6.04 Å", "energy_meV_per_magnetic_atom": 6.4}, {"order": "spins opposed in none of the Cr–Cr pairs at 3.49 Å, 2/3 at 3.73 Å and all at 6.04 Å", "energy_meV_per_magnetic_atom": 7.1}]}, "structure": {"cell": {"a": 7.228, "c": 6.043}, "sites": [["Cr", "3d", 0.1611, 0.8389, 0], ["S", "1a", 0, 0, 0.2031], ["Br", "1b", "1/3", "2/3", 0.7552], ["Br", "3d", 0.4972, 0.5028, 0.2317], ["Br", "3d", 0.8371, 0.1629, 0.7557]], "relaxed_in": "r²SCAN+U+rVV10 (U = 1 eV on Cr)", "starting_structure": "a calculated one, made by putting other elements into a structure from the Materials Project or the Crystallography Open Database and relaxing it with the learned potential PET-OMat"}, "ground_state": {"method": "r²SCAN+U+rVV10", "program": "dft", "energy_above_hull_meV_per_atom": 24}, "notes_on_the_results": {"notes": ["By their coarse meshes of k-points, the list's energies can be several meV off.", "This is the lowest state found from 15 collinear starts. The list's distances and energies, per Cr, are from rougher runs with fewer k-points, on the structure relaxed from parallel spins. With the full k-points, and relaxed only where that promised a gain, the best other state lies 0.9 meV per Cr higher. The list leaves out further states, from +29 up."]}}